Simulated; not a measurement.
{"formula": "Na3SbS4", "space_group": "P-42_1c", "property": "relaxed structure and ground state", "method": {"name": "PBE+D3", "program": "dft", "in_general": "The crystal is relaxed with density functional theory in a plane-wave PAW code, using PBE+D3, with spin. That is PBE, a GGA functional, with the D3(BJ) correction for dispersion forces. DFT starts from a learned potential's guess (PET-MAD or PET-OMat) where that lies near the starting structure, and from the starting structure too where the guess goes far. A few collinear magnetic orders are tried wherever a moment survives, and the relaxation keeps the starting symmetry unless such an order lowers it. All this is at 0 K, for perfectly ordered crystals, without zero-point energy, spin–orbit coupling or a Hubbard U."}, "structure": {"cell": {"a": 7.033, "c": 7.137}, "sites": [["Na", "2a", 0, 0, 0], ["Na", "4d", 0, 0.5, 0.0545], ["Sb", "2b", 0, 0, 0.5], ["S", "8e", 0.1781, 0.2099, 0.3113]], "relaxed_in": "PBE+D3", "starting_structure": "a measured one from the Crystallography Open Database", "before_relaxation": {"space_group": "P-42_1c", "cell": {"a": 7.165, "c": 7.29}, "sites": [["Na", "2a", 0, 0, 0], ["Na", "4d", 0, 0.5, 0.0601], ["Sb", "2b", 0, 0, 0.5], ["S", "8e", 0.1724, 0.2056, 0.3171]]}}, "values": {"volume_Å3_per_atom": 22.06, "density_g_per_cm3": 3.0, "formation_energy_eV_per_atom": -0.84, "band_gap_eV": 1.84, "least_direct_gap_eV": 1.84, "magnetic_order": "none"}, "measured": ["Measured at an unlisted temperature: a = 7.165 Å and c = 7.290 Å (Gamo et al., ACS Applied Energy Materials, 2021; COD 4518779). The relaxed volume is 5.7% smaller. In the measured cell, the relaxed fractional coordinates put every atom within 0.07 Å of its measured place."], "notes_on_the_results": {"notes": ["Relaxed Na₃SbS₄: space group P-42_1c, 16 atoms in the primitive cell, 22.06 Å³ per atom, 3.00 g/cm³", "Neighbours: Na1 has 8 S (4 at 2.95 and 4 at 3.33 Å) [NaS₈ triangular dodecahedron]. Na2 has 6 S (2 at 2.87, 2 at 2.96 and 2 at 3.02 Å). Sb has 4 S at 2.36 Å [SbS₄ tetrahedron]. S has 1 Sb at 2.36 Å and 5 Na at 2.87 to 3.33 Å. The shortest Na–Na distance is 3.54 Å and Na–Sb 3.54 Å.", "Formation energy: −0.840 eV per atom, from bcc Na (space group Im-3m), rhombohedral Sb (space group R-3m) and orthorhombic S₈ (space group Fddd).", "Magnetism: no moments survive from a start with parallel spins.", "Band gap (PBE+D3): 1.84 eV, direct, at Γ."]}, "run_times": {"this_calculation": ["PBE+D3 single point, 2 runs (16 atoms): 11 s (36 k-points, spin-polarised) and 13 s (108 k-points) on 4 vCPUs (AMD EPYC).", "PBE+D3 relaxation (16 atoms, 36 k-points, 7 steps): 13 s on 4 vCPUs (AMD EPYC).", "PBE+D3 single point with band energies, 2 runs (16 atoms, 36 k-points): 6 s (bands at 3 k-points) and 16 s (bands at 42 k-points) on 4 vCPUs (AMD EPYC).", "s-dftd3, D3 dispersion energies at several volumes (16 atoms): 1 s on 4 vCPUs (AMD EPYC).", "Together these used 4.0 vCPU-minutes."]}}